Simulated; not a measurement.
{"formula": "Y4RhAg3", "space_group": "P4/mmm", "property": "relaxed structure and formation energy", "method": {"name": "r²SCAN", "program": "dft", "known_error": "On alloys and other crystals with few anions or none in our tests, it missed measured formation enthalpies by 0.05 eV per atom and volumes by 1.5% on average. Its competing phases and elements may have used any of our builds. Put on one zero, their energies agreed within 0.13 meV per atom in nine of ten, but about one magnetic run in fifty ended in another state."}, "notes": ["A learned potential took the relaxation's first steps, and DFT finished it. No distortion of lower symmetry was looked for, except any that an order of spins or orbitals brings, so the crystal may be unstable against one.", "The hull is built from a list of measured and predicted phases of these elements, in the same method. Most of those were relaxed by a learned potential and then loosely by DFT, which in a few left the potential's cell as it was.", "In our tests the cohesive energies of 22 transition metals missed by 0.4 eV per atom on average, and a compound carries its elements' errors in proportion.", "The states at the Fermi level are averaged over about 0.1 eV.", "A label such as Y1 counts that element's sites, in the structure's order.", "The formation energy is relative to hcp Y (ferromagnetic in r²SCAN, unlike the real metal; the moments lower that metal by about 40 meV per Y atom), fcc Rh and fcc Ag.", "Our list of phases has no other structure of this formula, so none was compared."], "structure": {"cell": {"a": 3.545, "c": 14.504}, "sites": [["Y", "2g", 0, 0, 0.1133], ["Y", "2g", 0, 0, 0.3717], ["Rh", "1c", 0.5, 0.5, 0], ["Ag", "1d", 0.5, 0.5, 0.5], ["Ag", "2h", 0.5, 0.5, 0.2442]], "relaxed_in": "r²SCAN", "before_relaxation": {"source": "a calculated one from the Alexandria database", "space_group": "P4/mmm", "cell": {"a": 3.57, "c": 14.549}, "sites": [["Y", "2g", 0, 0, 0.1129], ["Y", "2g", 0, 0, 0.3705], ["Rh", "1c", 0.5, 0.5, 0], ["Ag", "1d", 0.5, 0.5, 0.5], ["Ag", "2h", 0.5, 0.5, 0.2445]]}}, "values": {"formation_energy_eV_per_atom": -0.454, "energy_above_hull_meV_per_atom": 9, "cohesive_energy_eV_per_atom": 4.27, "band_gap_eV": 0.0, "states_at_fermi_level_per_eV_per_atom": 0.65, "unenhanced_sommerfeld_coefficient_mJ_per_K2_per_mol_of_atoms": 1.53, "density_g_per_cm3": 7.12, "volume_Å3_per_atom": 22.79, "magnetic_order": "none", "dimensions_of_bonding": 3, "is_polar": false, "nearest_neighbours_Å": {"Y–Rh": 3.0, "Y–Ag": 3.12}, "neighbours": {"Y1": "4 Rh at 3.00 Å, 4 Ag at 3.14 Å and 5 Y (1 at 3.29 and 4 at 3.55 Å)", "Y2": "8 Ag at 3.12 Å and 4 Y at 3.55 Å", "Rh": "8 Y at 3.00 Å, 2 Ag at 3.54 Å and 4 Rh at 3.55 Å", "Ag1": "8 Y at 3.12 Å and 4 Ag at 3.55 Å", "Ag2": "8 Y (4 at 3.12 and 4 at 3.14 Å), 1 Rh at 3.54 Å and 4 Ag at 3.55 Å"}, "lowest_mixture_of_other_formulas": [{"formula": "YAg", "space_group": "Pm-3m", "share_of_atoms": 0.625, "formation_energy_eV_per_atom": -0.323, "structure_is_from": "the Materials Project"}, {"formula": "Y3Rh2Ag", "space_group": "P4/mmm", "share_of_atoms": 0.375, "formation_energy_eV_per_atom": -0.696, "structure_is_from": "OQMD"}], "energy_above_that_mixture_meV_per_atom": 9}, "notes_on_the_results": {"notes": ["No lower state came from starting with parallel or opposed spins."]}, "run_times": {"relaxation_and_ground_state": ["The learned potential PET-MAD, first guess at the structure, which DFT may not use (8 atoms): 13 s on 4 vCPUs (AMD EPYC).", "r²SCAN single point, 11 runs: from 6 s (8 atoms, 256 k-points, light settings) to 25 s (16 atoms, 98 k-points, spin-polarised, light settings) on 4 vCPUs (AMD EPYC), summing to 2.4 min.", "r²SCAN single point (16 atoms, 128 k-points, spin-polarised, light settings): 18 s on 16 vCPUs (AMD EPYC).", "r²SCAN relaxation (8 atoms, 256 k-points, 5 steps): 21 s on 4 vCPUs (AMD EPYC).", "r²SCAN single point with band energies (8 atoms, 256 k-points, bands at 141 k-points): 9 s on 16 vCPUs (AMD EPYC).", "Together these used 19 vCPU-minutes."]}}